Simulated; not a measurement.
{"formula": "NiMn5S8", "space_group": "F-43m", "property": "magnetic ground state among collinear orders", "method": {"name": "r²SCAN", "program": "dft", "known_error": "On metals of V to Ni other than oxides and halides in our tests, it told rightly whether a magnet has a net moment or is an antiferromagnet in 82 of 96, made strong magnets' net moments 14% too large on average, and gave moments to 13 of 22 that have no magnetic order. Its competing phases and elements may have used any of our builds. Put on one zero, their energies agreed within 0.13 meV per atom in nine of ten, but about one magnetic run in fifty ended in another state."}, "notes": ["The moments are spins alone, and a site's is that within a sphere whose radius is about 0.4 of its atom's shortest bond.", "A label such as Mn1 counts that element's sites, in the structure's order.", "The polarisation is averaged over about 0.1 eV.", "Without a U, r²SCAN can turn an insulating sulfide or selenide with moments into a metal, as r²SCAN did GaV₄S₈ in our tests, though most such metals had no gap in HSE06 either.", "r²SCAN can give a metal moments that are too large, or that the real one lacks, and can choose the wrong order.", "r²SCAN's large moments on Mn made several metals' volumes over 5% too large in our tests."], "caution": "Some of these results are doubtful; see the notes after them.", "values": {"magnetic_order": "ferrimagnetic", "kind_of_order_is_decided_in_this_method": true, "net_moment_μB_per_formula_unit": 9.0, "magnetisation_T": 0.42, "site_moments_μB": {"Ni": -1.11, "Mn1": -3.89, "Mn2": 3.64, "S1": -0.04, "S2": -0.16}, "spin_polarisation_at_fermi_level_percent": 99, "whole_band_gap_of_the_insulating_spin_eV": 0.6, "list_of_orders": [{"order": "the ground state's order (spins opposed in none of the Mn2–Mn2 pairs at 3.47 Å, none at 3.63 Å and all of the Mn1–Mn2 pairs at 4.17 Å)", "energy_meV_per_magnetic_atom": -15.9}, {"order": "parallel spins on Mn1 and Mn2 with Ni opposed", "energy_meV_per_magnetic_atom": 0}, {"order": "spins opposed in half of the Mn2–Mn2 pairs at 3.47 Å, half at 3.63 Å and 3/4 of the Mn1–Mn2 pairs at 4.17 Å", "energy_meV_per_magnetic_atom": 24}]}, "structure": {"cell": {"a": 9.985}, "sites": [["Ni", "4a", 0, 0, 0], ["Mn", "4c", 0.25, 0.25, 0.25], ["Mn", "16e", 0.6253, 0.6253, 0.6253], ["S", "16e", 0.3841, 0.3841, 0.3841], ["S", "16e", 0.8702, 0.8702, 0.8702]], "relaxed_in": "r²SCAN", "starting_structure": "a calculated one from the Alexandria database"}, "ground_state": {"method": "r²SCAN", "program": "dft", "energy_above_hull_meV_per_atom": 22}, "notes_on_the_results": {"notes": ["By their coarse meshes of k-points, the list's energies can be several meV off.", "Spins are parallel out to 3.54 Å, and opposed in all of the Mn2–Ni pairs at 4.14 Å and in all of the Mn1–Mn2 pairs at 4.14 Å.", "This is the lowest state found from 23 collinear starts. The list's distances and energies, per Ni or Mn atom, are from rougher runs with fewer k-points, on the structure relaxed from parallel spins. With the two compared states relaxed and with the full k-points, this state lies 29 meV per Ni or Mn atom below the state whose large Mn spins are parallel. The list leaves out further states, from +34 up.", "The Mn ions lie on a symmetry axis and, by a rough count from the net moment, may have their d level partly filled, and no run started from a Jahn–Teller distortion that alternates from ion to ion. So r²SCAN could have missed a gap that needs such a distortion, or an order of the orbitals or charges.", "It is a half-metal, with its gap in the minority spin."]}}